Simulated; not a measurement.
{"formula": "PbB2Br8", "space_group": "C2/c", "property": "Bader charges", "method": {"name": "r²SCAN+rVV10, with Bader's analysis of the density", "program": "our DFT code", "known_error": "In our tests on over 100 crystals, our DFT code's and VASP's mean charges of an element differed by 0.01 e in the median, and by about 0.3 e at most, in perchlorates, where our DFT code's match a calculation with all the electrons."}, "notes": ["A Bader charge is not an oxidation state: in a salt it's usually smaller, and in an alloy it also counts how the atoms share the space.", "Our own script averages the atoms' charges, and gives any maximum of the density on a bond between two like atoms of a non-metal or metalloid to those atoms.", "The values leave out spin–orbit coupling.", "The remaining notes are on the crystal's structure and ground state.", "Without spin–orbit coupling, the gap in r²SCAN+rVV10 of a halide of Tl or Pb is typically about 10% too narrow.", "With spin–orbit coupling a gap in r²SCAN+rVV10 is usually too narrow, so it needn't be nearer the real one than the gap without."], "values": {"mean_charges_e": {"Pb": 1.23, "B": 1.51, "Br": -0.53}, "mean_basin_volumes_Å3": {"Pb": 24.2, "B": 4.5, "Br": 35.9}}, "structure": {"cell": {"a": 16.505, "b": 9.493, "c": 10.217, "beta": 126.77}, "sites": [["Pb", "4e", 0, 0.0333, 0.25], ["B", "8f", 0.0997, 0.2587, 0.0615], ["Br", "8f", 0.0502, 0.1912, 0.5828], ["Br", "8f", 0.1109, 0.4445, -0.0087], ["Br", "8f", 0.1459, 0.2634, 0.297], ["Br", "8f", 0.1857, 0.1126, 0.0501]], "relaxed_in": "r²SCAN+rVV10", "starting_structure": "a calculated one from the Alexandria database"}, "ground_state": {"method": "r²SCAN+rVV10", "program": "our DFT code", "energy_above_hull_meV_per_atom": 26, "magnetic_order": "none"}, "run_times": {"this_property": ["Our DFT code, r²SCAN+rVV10 single point with Bader charges (22 atoms, 72 k-points): 24 s on 16 vCPUs (Intel Xeon)."]}}